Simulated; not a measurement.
{"formula": "RbKAuI", "space_group": "R3m", "property": "spin–orbit splittings at the band edges", "method": {"name": "r²SCAN with spin–orbit coupling", "program": "dft", "known_error": "In our tests on 11 semiconductors with no atom heavier than tellurium, r²SCAN's split-off energies were typically 5% under the measured ones (in Carrier and Wei, arXiv:cond-mat/0403409), while its gaps are usually too narrow, and its spin splittings have had only one test against measurement (Sakano et al., arXiv:1205.3005)."}, "notes": ["The bands, and so the gap, were made self-consistent with spin–orbit coupling, with no atom moved.", "Coordinates of k are in the reciprocal axes of the conventional cell.", "The remaining notes are on the crystal's structure and ground state.", "In our tests on compounds of Rh, Ir, Pd, Pt or Au with oxygen or a halogen, the gap in r²SCAN+rVV10 was typically 30 to 50% narrower than HSE06's, which may itself be too wide."], "values": {"r²SCAN_gap_without_the_coupling_eV": 3.16, "r²SCAN_gap_with_the_coupling_eV": 3.08, "valence_top_at": "near k = (0.33, 0.33, 0.5)", "conduction_bottom_at": "near k = (0, 0.5, 0.84)", "valence_spin_splitting_meV": 12, "conduction_spin_splitting_meV": 18, "conduction_spin_splitting_coefficient_α_eV_Å": 0.24}, "structure": {"cell": {"a": 4.764, "c": 25.508}, "sites": [["Rb", "3a", 0, 0, 0], ["K", "3a", 0, 0, 0.1599], ["Au", "3a", 0, 0, 0.7502], ["I", "3a", 0, 0, 0.5755]], "relaxed_in": "r²SCAN+rVV10", "starting_structure": "a calculated one from the Alexandria database"}, "ground_state": {"method": "r²SCAN+rVV10", "program": "dft", "energy_above_hull_meV_per_atom": 98, "magnetic_order": "none"}, "notes_on_the_results": {"notes": ["Without the coupling, neither edge is a threefold level that lies clear of the other bands, so no split-off energy is given.", "Spins at the valence edge: the band's two branches lie 12 meV apart. The edge is a valley away from the k-points at which time reversal makes them meet, so it has no linear coefficient. Of such points the band comes nearest to the edge at the zone-boundary point k = (0.5, 0, 0.5), 32 meV lower, near which its branches part by 2αk, with α of 0.11 eV Å along [2 1 1], under 0.05 along [0 1 0], and next to nothing at right angles to both.", "Spins at the conduction edge: the band's two branches lie 18 meV apart. The edge lies 0.038 Å⁻¹ from the zone-boundary point k = (0, 0.5, 1), where time reversal makes them meet, and 4.9 meV lower than the band there. Near that point they part by 2αk, with a linear coefficient α of 0.24 eV Å along [1 2 −3], 0.09 along [1 0 0], and next to nothing at right angles to both. The spins mix Rashba's pattern with Dresselhaus's. Their component along any one axis makes up at most 88% of their squared length, with each direction of k weighted by its splitting squared. The points that are equivalent to it, or nearly, have other axes, and over them all the share is 44%. Rashba's pattern makes up 17% of the spins' squared length, with the same weights."]}, "run_times": {"this_property": ["r²SCAN single point, 2 runs (4 atoms): 5 s (64 k-points) and 11 s (256 k-points) on 4 vCPUs (Intel Xeon).", "r²SCAN single point with band energies, 3 runs (4 atoms, 64 k-points): from 9 s (bands at 25 k-points) to 12 s (bands at 49 k-points) on 4 vCPUs (Intel Xeon), summing to 30 s.", "r²SCAN+SOC single point with band energies (4 atoms, 64 k-points, with a search for the band edges over many further k-points): 12 s on 16 vCPUs (Intel Xeon).", "Together these used 6.3 vCPU-minutes."]}}